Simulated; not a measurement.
{"formula": "NiTi(PO4)2", "space_group": "R3", "property": "refractive index and optical absorption", "method": {"name": "r²SCAN+U by independent particles, moved to HSE06's gap, without excitons, local fields, phonons or spin–orbit coupling", "program": "dft", "known_error": "We have no test on magnets, and in our tests on 54 other crystals with direct gaps over 1.2 eV, it missed the refractive index measured below the gap by 3% on average."}, "notes": ["In a magnet one shift for all transitions is crude, and those within an ion's own shell, which colour many such crystals, are missing.", "The onsets share the error of HSE06's gap. In our tests on 44 magnetic insulators of 3d metals, HSE06 missed the measured gap, mostly an edge of absorption, by 0.7 eV on average, and was usually too wide.", "The remaining notes are on the crystal's structure and ground state.", "In our tests on oxides of divalent Mn or Ni, the gap in r²SCAN with a U was mostly too narrow, by up to 1.8 eV.", "r²SCAN+U can choose the wrong magnetic order, or give one to a crystal that really has none."], "values": {"refractive_index_at_long_wavelengths": 1.85, "electronic_permittivity": 3.41, "refractive_index_at_589_nm": 1.9, "refractive_index_at_589_nm_by_polarisation": {"across c": 1.89, "along c": 1.91}, "birefringence_at_long_wavelengths": 0.021, "birefringence_at_589_nm": 0.019, "abbe_number": 22, "onset_of_direct_absorption_at_1_per_μm_eV": 3.77, "onset_above_band_gap_eV": 0.17, "onset_of_direct_absorption_at_10_per_μm_eV": 4.22, "direct_absorption_at_589_nm_per_μm": 0, "efficiency_of_an_ideal_solar_cell_0.5_μm_thick_by_direct_absorption_percent": 0.5}, "structure": {"cell": {"a": 8.543, "c": 20.365}, "sites": [["Ni", "3a", 0, 0, 0], ["Ni", "3a", 0, 0, 0.1381], ["Ni", "3a", 0, 0, 0.4992], ["Ti", "3a", 0, 0, 0.3527], ["Ti", "3a", 0, 0, 0.6427], ["Ti", "3a", 0, 0, 0.8556], ["P", "9b", 0.0379, 0.6681, 0.4149], ["P", "9b", 0.0387, 0.3714, 0.9121], ["O", "9b", 0.0062, 0.1923, 0.3073], ["O", "9b", 0.0044, 0.8109, 0.8096], ["O", "9b", 0.0196, 0.1822, 0.9234], ["O", "9b", 0.0177, 0.8373, 0.4236], ["O", "9b", 0.1303, 0.4626, 0.8504], ["O", "9b", 0.1592, 0.6924, 0.3556], ["O", "9b", 0.1659, 0.6895, 0.7357], ["O", "9b", 0.1641, 0.4907, 0.2425]], "relaxed_in": "r²SCAN+U (U = 2.4 eV on Ni and 1.4 eV on Ti)", "starting_structure": "a calculated one from the Materials Project"}, "ground_state": {"method": "r²SCAN+U", "program": "dft", "energy_above_hull_meV_per_atom": 23, "magnetic_order": "antiferromagnetic"}, "notes_on_the_results": {"notes": ["Every transition is moved up by 0.89 eV, which makes the least direct gap 3.62 eV, as in HSE06. The band gap in HSE06 is 3.59 eV, and without phonons nothing is absorbed between the two.", "The transition across r²SCAN+U's least direct gap is forbidden or nearly so: its Kane energy 2|p|²/m is under 0.01 eV. No transition at that point up to 3.0 eV higher has a mean Kane energy of 1 eV.", "The polarisations' onsets lie close together: their spread, from where one reaches 1 per μm to where all do, is 0.02 eV.", "Up to 11 eV, the mean ε₂, smoothed by 0.1 eV, has peaks of 2.8 at 5.2 eV, 2.2 at 8.1 eV and 1.8 at 10.2 eV."]}, "run_times": {"this_property": ["HSE06 single point with band energies (72 atoms, 4 k-points, bands at 4 k-points, spin-polarised): 2.5 min on 32 vCPUs (AMD EPYC).", "r²SCAN+U single point with independent-particle optics (72 atoms, 49 k-points, 517 bands, k·p interpolation between the k-points, spin-polarised): 4.3 min on 16 vCPUs (AMD EPYC).", "r²SCAN+U single point with independent-particle optics (72 atoms, 49 k-points, 1 k-point for the optics, 166 empty bands, spin-polarised): 3.6 min on 16 vCPUs (AMD EPYC).", "Together these used 3.4 vCPU-hours."]}}